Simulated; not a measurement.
{"formula": "Pd2AsO6", "space_group": "P4_2/mnm", "property": "plasma frequency and Fermi velocity", "method": {"name": "r²SCAN", "program": "The DFT code and BoltzTraP2 26.3.1", "known_error": "In our tests on 28 metals, its plasma frequencies missed the measured ones by 13% in the median and were mostly too high, most of all in the magnets Fe and FeSn, at 1.7 and 2.6 times the measured."}, "notes": ["BoltzTraP2 interpolated the bands from 108 irreducible k-points. The sums over the Fermi surface are at 300 K, without spin–orbit coupling. The plasma frequency is Drude's, unscreened. All electrons are taken to have one mean free path λ, which isn't calculated. Correlations that make electrons heavier are left out."], "values": {"plasma_frequency_eV": 2.5, "rms_fermi_velocity_1e5_m_per_s": 3.77, "resistivity_times_mean_free_path_1e-16_ohm_m2": 31.2, "lowest_plasma_frequency_eV": 1.72, "highest_plasma_frequency_eV": 2.81, "resistivity_times_mean_free_path_along_best_axis_1e-16_ohm_m2": 25.3, "resistivity_times_mean_free_path_along_worst_axis_1e-16_ohm_m2": 57.9}, "structure": {"cell": {"a": 4.54, "c": 9.081}, "sites": [["Pd", "4e", 0, 0, 0.3324], ["As", "2a", 0, 0, 0], ["O", "4f", 0.2945, 0.2945, 0], ["O", "8j", 0.3128, 0.3128, 0.3435]], "relaxed_in": "r²SCAN", "starting_structure": "a calculated one from the Alexandria database"}, "ground_state": {"method": "r²SCAN", "program": "dft", "energy_above_hull_meV_per_atom": 31, "magnetic_order": "none"}, "notes_on_the_results": {"notes": ["The plasma frequency is 2.81 eV in the ab plane and 1.72 along c, with a root mean square of 2.50. On their own k-mesh, these sums have 0.17 states per eV and atom at the Fermi level.", "The resistivity times λ is 25.3 × 10⁻¹⁶ Ω m² in the ab plane and 57.9 along c, with a harmonic mean of 31.2."]}, "run_times": {"this_property": ["r²SCAN single point with band energies, 3 runs (18 atoms, 216 k-points): from 6 s (bands at 108 k-points) to 41 s (bands at 320 k-points) on 16 vCPUs, summing to 59 s.", "BoltzTraP2, band interpolation and Boltzmann transport, 2 runs (18 atoms, 2 bands): 2 s (50 irreducible k-points) and 2 s (108 irreducible k-points) on 4 vCPUs (AMD EPYC).", "Together these used 16 vCPU-minutes."]}}